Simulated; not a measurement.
{"title": "Selective deposition: binding and first reactions of Ta(NMe₂)₅ [pentakis(dimethylamido)tantalum] on bare Cu(111)", "notation": "A star marks what is bound to the surface. NMe₂ is dimethylamido.", "series": [{"series": "Selective deposition: Ta(NMe₂)₅ [pentakis(dimethylamido)tantalum] on each surface", "what_changes": "the surface"}, {"series": "Selective deposition: each precursor on bare Cu(111)", "what_changes": "the precursor"}], "method": {"slab": "The slab was cut from the bulk crystal, with 4 atomic layers. The lowest 2 are held at the bulk's places. For this record DFT relaxed all but the 32 held atoms of the slab's 64 (Cu₆₄), in a periodic cell of 10.07 by 10.07 Å at 120° (0.88 nm²) that is 27.5 Å high.", "dft": "Plane-wave PAW DFT, with a cutoff of 510 eV (around which the plane waves fade out), a 4×4 mesh of k-points shifted from Γ by 0.5 and 0.5 of a step, Gaussian smearing of 0.2 eV and a dipole correction. Each gas is one molecule in a box, at the same cutoff. Structures were converged on r²SCAN+rVV10's own forces, to 0.03 eV/Å unless a doubt says otherwise, by our optimiser, in which a learned potential only chooses the next point. Each energy is then a single point with a search for lower electronic states, magnetic ones included. The values in optB88-vdW, rev-vdW-DF2 and RPBE are such single points on r²SCAN+rVV10's structures, and not those methods' own minima or saddles. RPBE has no dispersion term, so can put a state that dispersion binds, as it does a large adsorbed molecule, far too high.", "search_for_poses": "Poses of the whole molecule were proposed by the learned potential PET-MAD-S 1.6.0 and another learned potential, from 240 starts and by brief heating. DFT relaxed 6 of the lowest. The bound state is the lowest that stayed whole, of those and of the reactions' own starts, and a lower one may exist.", "search_for_reactions": "The sorts of reaction were chosen by rule, from the molecule's groups and the face's sites. Each was searched with the potential PET-MAD (PET-MAD-S 1.6, learned from r²SCAN without spin), with D3(BJ) added, from many docked starts at a few sites of each kind and from the lowest poses, by climbing from half-made bonds and by driving them. DFT followed the likeliest paths of the likeliest sorts, going by their tops and by how firmly their products are held. A product is its own path's, and a lower one may lie at another site. A saddle has a negative curvature in DFT, and was followed down on both sides. No barrier was searched for between the gas, the bound state and a path's own start. A lower path, or another reaction altogether, may exist.", "warnings": "The optimiser's points go through the program's interface for dynamics, which can warn of a trajectory's energy whenever the search jumps to an unrelated structure. A real change of electronic state at a given structure shows against its single point, and is then listed as a doubt.", "states": "All of these are r²SCAN+rVV10's, unless a key names another method. An atom's number is its place in the cell, and a bonded neighbour is any atom within about 1.3 times the sum of the covalent radii, which at a saddle can be a mere contact. Energies count from the surface before the step, with any arriving gas far away. An imaginary wavenumber is from DFT's curvature along a direction that the optimiser's model gave, so its size is a lower limit. Where a molecule has no bound empty level, its LUMO is a state of its box. A d band's centre is taken from 10 eV below the Fermi level to 5 eV above. The dipole is the whole cell's, and is positive where its positive end is on top. Lists of vibrations hold the other atoms still, and so can give a smaller imaginary one. Positions are those of the molecule and the atoms that hold it, with the vacuum along +z."}, "known_errors": ["This method's transition states missed our check against measurements: r²SCAN+rVV10 put 18 of 19, mostly of small molecules on silicon and metals, lower against the gas than experiments do, and was off by 0.38 eV on average (76% of their mean size, or 3.7 decades in a rate at 250 °C), and rev-vdW-DF2 by 0.30 eV (59%). A second check judged r²SCAN+rVV10's mean errors by pass marks that we fixed beforehand. Its measurements are mostly of small molecules, and its desorptions mostly of weakly bound ones, near 200 K. The 55 free-energy barriers to desorption from metals were 22% off, mostly too high, which passes, but is no better than guessing one value for all (rev-vdW-DF2 was 30% off, mostly too low, and misses). Without Au and Ag r²SCAN+rVV10's error is 32%, which would miss. The 31 on bare oxides and graphite were 18% off, which passes (rev-vdW-DF2 was 29% off, and misses). The 20 prefactors of desorption were 1.5 decades off, mostly too high, which only just passes, but is no better than guessing one value for all. The 16 free-energy barriers to a first reaction on metals were 26% off, mostly too low, which misses (rev-vdW-DF2 was 26% off, mostly too low, and misses). The 14 free-energy barriers to a layer's decomposition on metals were 51% off, mostly too high, which misses, and is no better than guessing one value for all (rev-vdW-DF2 was 50% off, and misses). The worst was four times too high, in a perfect layer that left its fragments no free site, and 3 more layers gave no value. The 10 chances that a precursor reacts at a collision were 4.2 decades off, too high in 8, which misses, and is no better than guessing one value for all (rev-vdW-DF2 was 4.0 decades off, too high in 8, and misses). About half of those references are our estimates from the dose that saturates a face, whereas the calculation is for its best site. The 12 chances that H₂ or CH₄ reacts at a collision with a metal were 1.6 decades off, too high in 12, which passes (rev-vdW-DF2 was 1.0 decades off, too high in 10, and passes). The 43 full layers' densities were 27% off, which misses. On metals the outcome was right for 42 of 43 molecules that react on heating, and 18 of 27 that leave whole, which misses. Another 5 of its slowest cases hadn't ended. No rate was checked for a precursor of Mo, Ru or Hf, on a native oxide, or for any precursor on a layer.", "In r²SCAN+rVV10, 39 bound states moved by 0.02 eV on average (1% of the binding), and by 0.2 eV at most. The tops of 34 fastest reactions moved by 0.11 eV (11% of the barrier): four were lower by 0.1 to 0.5 eV, and three were higher, the worst by 0.8 and 1.2 eV. Once a slower reaction's top fell by 0.5 eV, which made it the fastest. Both searches share their potentials and their rules for sites, so they can miss the same path.", "Outside the rates, energies are electronic ones, extrapolated to no smearing, with no zero-point, thermal or entropy terms and no spin–orbit coupling. They hold for this slab and coverage, and the slab's size wasn't varied for this case.", "The face is one ideal slab, without steps, defects or impurities other than any that its description names, and it carries one such molecule in each cell.", "These are calculated steps on ideal slabs, and no forecast of whether or where a film grows, even where the methods agree. A rule that we built on such steps called 22 of 50 published cases of selective deposition rightly (44%), where always saying “no selectivity” gets 25."], "doubts": ["Some of these results are doubtful; see the notes after them."], "binding": {"value": {"quantity": "adsorption energy, which is negative where it binds. With its sign turned it's the barrier to desorption, if none lies in the way of adsorption", "eV": {"r²SCAN+rVV10": -1.32, "optB88-vdW": -1.34, "rev-vdW-DF2": -1.03, "RPBE": 0.72}, "agreement": "The slab's 3 methods with dispersion agree on the sign, and span 0.31 eV, or 23% of r²SCAN+rVV10's value. RPBE, without dispersion, has the opposite sign to r²SCAN+rVV10."}, "relaxed_poses_above_the_lowest_in_r²SCAN+rVV10_eV": "0.00, 0.00, 0.00, 0.01, 0.01, 0.02. These are the relaxations' own energies, before any search for a lower magnetic state.", "held_by": "no bond or hydrogen bond, going by distances", "shortest_distances_Å": {"its H to the face's Cu": 2.33}, "states": {"the surface alone": {"bonded_neighbours_Å": {"Cu53": "9 Cu at 2.50 to 2.52", "Cu62": "9 Cu at 2.50 to 2.52"}, "bader_charges_e": {"Cu53": -0.03, "Cu62": -0.03}, "work_function_eV": 4.93, "d_band_centres_from_the_fermi_level_eV": {"Cu53": -2.64, "Cu62": -2.64}, "dipole_e_Å": 0.0}, "the free molecule": {"bonded_neighbours_Å": {"Ta65": "N94 1.98, N67 2.03, N103 2.03, N76 2.04, N85 2.04", "H71": "C66 1.10", "H83": "C77 1.10"}, "bader_charges_e": {"Ta65": 2.64, "H71": -0.02, "H83": -0.03}, "homo_lumo_gap_eV": {"r²SCAN+rVV10": 3.62}}, "the bound molecule": {"bonded_neighbours_Å": {"Cu53": "9 Cu at 2.51 to 2.52", "Cu62": "9 Cu at 2.50 to 2.53", "Ta65": "N94 1.98, N103 2.04, N67 2.04, N76 2.04, N85 2.04", "H71": "C66 1.12", "H83": "C77 1.11"}, "bader_charges_e": {"Cu53": -0.01, "Cu62": -0.01, "Ta65": 2.64, "H71": -0.04, "H83": -0.03, "sum over the atoms from the gas": 0.0}, "work_function_eV": 3.59, "dipole_e_Å": 0.65}}, "vibrations": {"method": "r²SCAN+rVV10, harmonic, with imaginary wavenumbers written as negative", "moving_atoms": "C10H30N5Ta", "zero_point_energy_less_the_reactants_eV": -0.07, "wavenumbers_per_cm": [3110, 3110, 3102, 3101, 3090, 3089, 3083, 3082, 3034, 3032, 2990, 2981, 2973, 2970, 2966, 2964, 2950, 2943, 2941, 2939, 2931, 2929, 2928, 2927, 2922, 2920, 2795, 2785, 2752, 2736, 1505, 1498, 1495, 1495, 1490, 1487, 1484, 1481, 1469, 1468, 1467, 1465, 1454, 1453, 1452, 1450, 1449, 1448, 1446, 1439, 1439, 1435, 1431, 1427, 1426, 1424, 1398, 1398, 1397, 1396, 1282, 1264, 1255, 1255, 1249, 1175, 1166, 1162, 1154, 1148, 1147, 1143, 1141, 1139, 1137, 1098, 1097, 1090, 1089, 1086, 1073, 1070, 1068, 1059, 1056, 999, 978, 961, 957, 951, 553, 547, 531, 525, 516, 381, 380, 378, 370, 338, 331, 326, 315, 309, 300, 284, 281, 272, 264, 256, 254, 248, 246, 232, 231, 223, 220, 209, 206, 188, 171, 154, 153, 135, 116, 114, 107, 94, 91, 85, 83, 39, 37, 32, 21, 18, 9, 6]}, "positions_Å": "Cu53 2.50 5.82 12.15; Cu62 6.28 8.00 12.14; Ta65 5.64 4.76 16.78; C66 6.95 7.13 15.19; N67 6.17 6.67 16.30; C68 5.61 7.80 17.03; H69 7.76 7.83 15.50; H70 7.41 6.30 14.65; H71 6.34 7.70 14.45; H72 4.97 7.46 17.84; H73 5.01 8.45 16.37; H74 6.41 8.42 17.45; C75 2.59 4.49 16.68; N76 3.74 5.28 16.27; C77 3.29 6.32 15.37; H78 1.87 5.13 17.23; H79 2.89 3.67 17.32; H80 2.04 4.08 15.82; H81 4.12 6.90 14.97; H82 2.57 7.00 15.85; H83 2.75 5.88 14.50; C84 8.00 3.19 15.38; N85 7.55 4.23 16.27; C86 8.70 5.02 16.68; H87 7.16 2.61 14.99; H88 8.71 2.51 15.86; H89 8.54 3.62 14.51; H90 9.41 4.39 17.23; H91 8.40 5.85 17.32; H92 9.24 5.43 15.82; C93 4.52 5.20 19.58; N94 5.64 4.77 18.76; C95 6.76 4.35 19.58; H96 3.69 5.52 18.95; H97 4.81 6.03 20.23; H98 4.17 4.38 20.22; H99 6.47 3.51 20.24; H100 7.60 4.02 18.97; H101 7.11 5.17 20.23; C102 5.68 1.73 17.06; N103 5.11 2.84 16.32; C104 4.34 2.37 15.21; H105 6.31 2.08 17.87; H106 4.88 1.11 17.48; H107 6.29 1.07 16.41; H108 4.96 1.80 14.48; H109 3.54 1.68 15.52; H110 3.88 3.20 14.66"}, "reactions": [{"sort": "scission of one of its C–H bonds", "equation": "Ta(NMe₂)₅ → C₁₀H₂₉N₅Ta* + H*, by C–H scission", "reacting_bonds": {"where_the_path's_search_began": "at a C bonded to three H and one N, over one Cu atom", "bonds_to_break": ["C68–H72"], "pairs_that_the_search_drew_together": ["H72–Cu64", "C68–Cu64"]}, "outcome": "One saddle was found on the path.", "doubts": ["Some of these results are doubtful; see the notes after them."], "values": [{"quantity": "barrier, from the bound molecule to the highest saddle", "eV": {"r²SCAN+rVV10": 0.67, "optB88-vdW": 0.75, "rev-vdW-DF2": 0.69, "RPBE": 0.77}, "agreement": "The slab's 3 methods with dispersion span 0.08 eV, or 12% of r²SCAN+rVV10's value."}, {"quantity": "energy of the highest saddle, from the reactants apart", "eV": {"r²SCAN+rVV10": -0.65, "optB88-vdW": -0.59, "rev-vdW-DF2": -0.34, "RPBE": 1.5}, "agreement": "The slab's 3 methods with dispersion agree on the sign, and span 0.31 eV, or 48% of r²SCAN+rVV10's value. RPBE, without dispersion, has the opposite sign to r²SCAN+rVV10."}, {"quantity": "reaction energy with all the products on the surface, from the reactants apart", "eV": {"r²SCAN+rVV10": -0.87, "optB88-vdW": -0.72, "rev-vdW-DF2": -0.47, "RPBE": 1.58}, "agreement": "The slab's 3 methods with dispersion agree on the sign, and span 0.40 eV, or 46% of r²SCAN+rVV10's value. RPBE, without dispersion, has the opposite sign to r²SCAN+rVV10."}], "states": [{"state": "the path's start", "is": "a minimum", "energy_eV": -1.32, "lengths_Å": {"C68–H72": 1.12, "H72–Cu64": 2.33, "C68–Cu64": 3.27}, "bonded_neighbours_Å": {"Cu64": "9 Cu at 2.51 to 2.53", "C68": "H73 1.09, H74 1.10, H72 1.12, N67 1.43", "H72": "C68 1.12"}, "bader_charges_e": {"Cu64": -0.01, "C68": 0.39, "H72": -0.03, "sum over the atoms from the gas": 0.0}, "work_function_eV": 3.59, "dipole_e_Å": 0.66}, {"state": "the saddle", "is": "a saddle", "energy_eV": -0.65, "lengths_Å": {"C68–H72": 1.8, "H72–Cu64": 1.79, "C68–Cu64": 3.17}, "imaginary_wavenumber_per_cm": 466, "bonded_neighbours_Å": {"Cu64": "H72 1.79, 9 Cu at 2.51 to 2.55", "C68": "H73 1.08, H74 1.09, N67 1.32", "H72": "Cu64 1.79, Cu61 1.80"}, "bader_charges_e": {"Cu64": 0.05, "C68": 0.57, "H72": -0.25, "sum over the atoms from the gas": 0.11}, "work_function_eV": 2.53, "dipole_e_Å": 1.17, "other_bonds_since_the_reactants": "Cu61–H72 formed"}, {"state": "the path's end", "is": "a minimum", "energy_eV": -0.87, "lengths_Å": {"C68–H72": 4.62, "H72–Cu64": 1.73, "C68–Cu64": 5.1}, "bonded_neighbours_Å": {"Cu64": "H72 1.73, 9 Cu at 2.51 to 2.55", "C68": "H73 1.08, H74 1.09, N67 1.37, Cu62 2.17", "H72": "Cu49 1.73, Cu64 1.73, Cu61 1.73"}, "bader_charges_e": {"Cu64": 0.08, "C68": 0.34, "H72": -0.31, "sum over the atoms from the gas": -0.24}, "work_function_eV": 3.04, "dipole_e_Å": 0.92, "other_bonds_since_the_reactants": "Cu49–H72, Cu61–H72 and Cu62–C68 formed"}], "vibrations_at_its_top": {"method": "r²SCAN+rVV10, harmonic, with imaginary wavenumbers written as negative", "moving_atoms": "C10H30N5Ta", "zero_point_energy_less_the_reactants_eV": -0.18, "wavenumbers_per_cm": [3189, 3121, 3121, 3116, 3100, 3094, 3087, 3083, 3078, 3071, 3062, 3035, 2999, 2994, 2991, 2987, 2981, 2970, 2957, 2954, 2952, 2949, 2946, 2944, 2944, 2937, 2904, 2894, 2891, 1514, 1504, 1500, 1498, 1494, 1488, 1485, 1483, 1478, 1477, 1472, 1470, 1469, 1464, 1463, 1462, 1451, 1451, 1449, 1448, 1443, 1440, 1437, 1426, 1421, 1414, 1412, 1410, 1365, 1277, 1267, 1263, 1256, 1249, 1155, 1151, 1150, 1148, 1147, 1143, 1141, 1137, 1118, 1108, 1099, 1095, 1092, 1085, 1083, 1066, 1062, 1059, 1055, 994, 975, 965, 961, 948, 924, 856, 628, 555, 552, 541, 535, 525, 400, 396, 381, 365, 338, 336, 328, 321, 316, 303, 280, 265, 260, 258, 253, 249, 244, 239, 233, 226, 224, 220, 215, 195, 182, 169, 160, 150, 141, 118, 112, 109, 95, 92, 85, 56, 42, 35, 30, 20, 12, 6, -476]}, "positions_Å": {"the saddle": "Cu61 -2.52 5.82 12.16; Cu64 -1.26 3.64 12.19; Ta65 -0.68 7.11 16.77; C66 -0.52 3.95 16.29; N67 -1.17 5.19 15.87; C68 -2.08 5.02 14.93; H69 -0.08 3.43 15.42; H70 0.28 4.16 17.00; H71 -1.25 3.28 16.75; H72 -1.34 5.05 13.29; H73 -2.72 5.85 14.66; H74 -2.46 4.02 14.72; C75 2.28 7.23 17.08; N76 1.22 6.55 16.35; C77 1.80 5.71 15.33; H78 2.92 6.51 17.59; H79 1.87 7.92 17.83; H80 2.91 7.81 16.40; H81 1.04 5.27 14.69; H82 2.42 4.91 15.75; H83 2.47 6.30 14.67; C84 -3.23 8.49 15.55; N85 -2.64 7.55 16.48; C86 -3.68 6.69 17.03; H87 -2.47 9.10 15.07; H88 -3.96 9.15 16.05; H89 -3.79 7.97 14.74; H90 -4.42 7.30 17.58; H91 -3.27 5.95 17.72; H92 -4.24 6.16 16.25; C93 0.21 6.09 19.49; N94 -0.77 6.85 18.73; C95 -1.71 7.51 19.62; H96 0.93 5.60 18.83; H97 -0.29 5.32 20.09; H98 0.77 6.74 20.18; H99 -1.19 8.22 20.28; H100 -2.46 8.05 19.05; H101 -2.21 6.77 20.26; C102 -0.90 10.12 17.02; N103 -0.22 9.01 16.38; C104 0.74 9.51 15.42; H105 -1.66 9.77 17.72; H106 -0.18 10.74 17.58; H107 -1.39 10.77 16.28; H108 0.24 10.12 14.65; H109 1.49 10.16 15.90; H110 1.25 8.70 14.90", "the path's end": "Cu49 0.00 5.81 12.16; Cu61 -2.52 5.81 12.20; Cu62 1.24 -0.72 12.36; Cu64 -1.27 3.64 12.18; Ta65 2.45 0.84 16.54; C66 1.85 -2.12 15.66; N67 1.60 -0.72 15.38; C68 0.62 -0.54 14.43; H69 2.21 -2.65 14.75; H70 2.60 -2.24 16.44; H71 0.93 -2.62 15.97; H72 -1.24 5.08 13.12; H73 0.22 0.47 14.40; H74 -0.16 -1.31 14.42; C75 5.32 0.21 17.14; N76 4.22 -0.14 16.26; C77 4.70 -1.00 15.21; H78 5.75 -0.69 17.61; H79 5.00 0.89 17.93; H80 6.13 0.70 16.58; H81 3.92 -1.21 14.48; H82 5.07 -1.97 15.59; H83 5.54 -0.54 14.67; C84 0.34 2.95 15.50; N85 0.68 1.82 16.34; C86 -0.54 1.21 16.84; H87 1.22 3.39 15.04; H88 -0.19 3.73 16.07; H89 -0.35 2.66 14.69; H90 -1.12 1.94 17.43; H91 -0.32 0.35 17.48; H92 -1.19 0.87 16.03; C93 2.81 -0.71 19.15; N94 2.24 0.45 18.47; C95 1.57 1.32 19.42; H96 3.35 -1.34 18.45; H97 2.02 -1.31 19.62; H98 3.50 -0.40 19.94; H99 2.28 1.71 20.16; H100 1.09 2.15 18.92; H101 0.79 0.77 19.97; C102 3.01 3.83 16.94; N103 3.39 2.59 16.27; C104 4.55 2.83 15.43; H105 2.12 3.69 17.54; H106 3.83 4.17 17.59; H107 2.82 4.63 16.21; H108 4.33 3.60 14.67; H109 5.41 3.20 16.02; H110 4.85 1.93 14.90"}, "notes_on_the_results": {"doubts": ["In the saddle the molecule comes within 2.8 Å of its periodic image, so the values are those of a crowded layer."]}}, {"sort": "scission of its Ta–NMe₂ bond", "equation": "Ta(NMe₂)₅ → Ta(NMe₂)₄* + NMe₂*", "reacting_bonds": {"where_the_path's_search_began": "over one Cu atom", "bonds_to_break": ["Ta65–N67"], "pairs_that_the_search_drew_together": ["Ta65–Cu60", "N67–Cu60"]}, "outcome": "One saddle was found on the path.", "doubts": ["Some of these results are doubtful; see the notes after them."], "values": [{"quantity": "barrier, from the bound molecule to the highest saddle", "eV": {"r²SCAN+rVV10": 1.23, "optB88-vdW": 1.41, "rev-vdW-DF2": 1.39, "RPBE": 2.6}, "agreement": "The slab's 3 methods with dispersion span 0.18 eV, or 15% of r²SCAN+rVV10's value."}, {"quantity": "energy of the highest saddle, from the reactants apart", "eV": {"r²SCAN+rVV10": -0.1, "optB88-vdW": 0.07, "rev-vdW-DF2": 0.36, "RPBE": 3.33}, "agreement": "The slab's 3 methods with dispersion disagree on the sign, and span 0.46 eV, about a value near zero. RPBE, without dispersion, has the opposite sign to r²SCAN+rVV10."}, {"quantity": "reaction energy with all the products on the surface, from the reactants apart", "eV": {"r²SCAN+rVV10": -0.8, "optB88-vdW": -0.61, "rev-vdW-DF2": -0.34, "RPBE": 2.3}, "agreement": "The slab's 3 methods with dispersion agree on the sign, and span 0.46 eV, or 58% of r²SCAN+rVV10's value. RPBE, without dispersion, has the opposite sign to r²SCAN+rVV10."}], "states": [{"state": "the saddle", "is": "a saddle", "energy_eV": -0.1, "lengths_Å": {"Ta65–N67": 2.98, "Ta65–Cu60": 2.94, "N67–Cu60": 2.03}, "imaginary_wavenumber_per_cm": 156, "bonded_neighbours_Å": {"Cu60": "N67 2.03, Cu55 2.49, Cu59 2.50, Cu61 2.51, Cu56 2.59, Cu64 2.63, Cu57 2.67, Ta65 2.94", "Ta65": "N103 1.98, N94 2.02, N76 2.06, N85 2.07, Cu60 2.94", "N67": "C68 1.46, C66 1.46, Cu60 2.03, Cu61 2.28"}, "bader_charges_e": {"Cu60": 0.08, "Ta65": 2.44, "N67": -1.14, "sum over the atoms from the gas": -0.1}, "work_function_eV": 3.03, "dipole_e_Å": 0.93, "other_bonds_since_the_reactants": "Cu61–N67 formed"}, {"state": "the path's end", "is": "a minimum", "energy_eV": -0.8, "lengths_Å": {"Ta65–N67": 5.45, "Ta65–Cu60": 5.23, "N67–Cu60": 2.05}, "bonded_neighbours_Å": {"Cu60": "N67 2.05, 9 Cu at 2.52 to 2.61", "Ta65": "N103 1.95, N76 1.96, N85 1.97, N94 2.01", "N67": "C66 1.45, C68 1.46, Cu61 2.02, Cu60 2.05"}, "bader_charges_e": {"Cu60": 0.17, "Ta65": 2.47, "N67": -1.1, "sum over the atoms from the gas": 0.0}, "work_function_eV": 2.43, "dipole_e_Å": 1.22, "other_bonds_since_the_reactants": "Cu61–N67 formed"}], "notes_on_the_results": {"doubts": ["In the saddle the molecule comes within 2.2 Å of its periodic image, so the values are those of a crowded layer."]}}], "rates": {"about": "Rates are by transition-state theory, from each named method's energies on r²SCAN+rVV10's structures, with a value for each temperature. The spread is the range of the methods' logarithms. rev-vdW-DF2 and optB88-vdW are close kin, so their agreement shows little. Gases are ideal, with their translation, rigid rotation, symmetry number and spin. Calculated vibrations are r²SCAN+rVV10's harmonic ones, of the whole molecule and of the surface's light atoms that it engages. A small imaginary one counts as real, and any under 50 cm⁻¹ is raised to that. Estimated vibrations come from a rule of ours, which turns a gas's rigid motions into soft vibrations and is fitted to calculated ones, so their prefactors are only typical ones. On 919 calculated states, most of them outside that fit, it misses the free energy's thermal part by 12% on average (about 13-fold in a rate at 280 °C), and by far more with bulky ligands, so it's shifted to match a like calculated state where there is one. Every site is taken to cover 0.2 nm², to match the calculated one, to ignore its neighbours and to trap each molecule that strikes it while it's empty. Desorption follows from that by detailed balance. “At once” marks a constant over kT/h, about 10¹³ s⁻¹, where this theory fails and no spread is given. A reaction's rate is how fast an unreacted site is converted for good, if that were its only reaction. A product can fall back until its by-product leaves, or until a further step uses it up, which is assumed to take a second. Only the time that a site spends unreacted is counted, so a rate can exceed that step's. An H atom that splits off an arriving molecule on a metal is assumed not to return. The rate includes the wait for a molecule, so it can't exceed the collisions, and methods that all reach that limit may still differ on the barrier. Tunnelling, other conformers and a weakly bound molecule's free gliding are left out, so the spread isn't the whole error. These are single steps on an ideal face, and not rates of growth.", "celsius": [150, 250, 350, 450], "gas_pressure_Pa": 10, "log10_collisions_with_a_site_per_second": [4.1, 4.1, 4.0, 4.0], "the_whole_molecule": {"vibrations": "calculated", "entropy_of_adsorption_J_per_mol_K_at_250_C_and_1_bar": -200, "desorption": {"log10_prefactor_per_second_at_250_C": 18.3, "arrhenius_activation_energy_eV_at_250_C": {"r²SCAN+rVV10": 1.3, "rev-vdW-DF2": 1.0, "optB88-vdW": 1.31}, "log10_rate_constant_per_second": {"r²SCAN+rVV10": [2.8, 5.8, 7.8, 9.2], "rev-vdW-DF2": [6.3, 8.6, 10.1, 11.2], "optB88-vdW": [2.6, 5.6, 7.6, 9.1], "spread": [3.7, 3.0, 2.5, 2.1]}}, "log10_share_of_sites_taken_if_it_did_not_react": {"r²SCAN+rVV10": [0.0, -1.7, -3.7, -5.2], "rev-vdW-DF2": [-2.2, -4.5, -6.1, -7.2], "optB88-vdW": [0.0, -1.6, -3.6, -5.1], "spread": [2.2, 2.9, 2.5, 2.1]}}, "reactions": [{"equation": "Ta(NMe₂)₅ → C₁₀H₂₉N₅Ta* + H*, by C–H scission", "note": "By r²SCAN+rVV10 at 150 °C its H could return within a second, so its rate holds only if that H is carried off.", "vibrations": "calculated", "over_its_transition_state_from_the_bound_molecule": {"log10_prefactor_per_second_at_250_C": 12.7, "arrhenius_activation_energy_eV_at_250_C": {"r²SCAN+rVV10": 0.59, "rev-vdW-DF2": 0.61, "optB88-vdW": 0.67}, "log10_rate_constant_per_second": {"r²SCAN+rVV10": [5.8, 7.1, 8.0, 8.7], "rev-vdW-DF2": [5.5, 6.9, 7.8, 8.5], "optB88-vdW": [4.8, 6.3, 7.3, 8.1], "spread": [1.0, 0.8, 0.7, 0.6]}}, "log10_reverse_rate_constant_per_second": {"r²SCAN+rVV10": [10.5, 11.0, 11.4, 11.7], "rev-vdW-DF2": [11.5, 11.8, 12.0, 12.2], "optB88-vdW": [11.4, 11.8, 12.0, 12.2], "spread": [1.0, 0.8, 0.6, 0.5]}, "log10_chance_that_a_colliding_molecule_reacts_before_it_leaves": {"r²SCAN+rVV10": [0.0, 0.0, -0.2, -0.6], "rev-vdW-DF2": [-0.9, -1.8, -2.4, -2.8], "optB88-vdW": [0.0, -0.1, -0.5, -1.0], "spread": [0.9, 1.8, 2.2, 2.2]}, "log10_rate_per_site_per_second_if_it_were_the_only_reaction": {"r²SCAN+rVV10": [4.1, 4.0, 3.8, 3.4], "rev-vdW-DF2": [3.2, 2.3, 1.7, 1.2], "optB88-vdW": [4.0, 4.0, 3.5, 3.0], "spread": [0.9, 1.7, 2.1, 2.2]}}, {"equation": "Ta(NMe₂)₅ → Ta(NMe₂)₄* + NMe₂*", "note": "By r²SCAN+rVV10 at 150 °C its product mostly falls back, so its rate rests on the assumed further step, and would be higher if that is quicker, as when its parts move apart on the metal or one of them desorbs.", "vibrations": "calculated and estimated", "over_its_transition_state_from_the_bound_molecule": {"log10_prefactor_per_second_at_250_C": 12.7, "log10_rate_constant_per_second": {"r²SCAN+rVV10": [-1.5, 1.2, 3.1, 4.4], "rev-vdW-DF2": [-3.5, -0.4, 1.7, 3.3], "optB88-vdW": [-3.7, -0.6, 1.6, 3.1], "spread": [2.2, 1.8, 1.5, 1.3]}}, "log10_rate_per_site_per_second_if_it_were_the_only_reaction": {"r²SCAN+rVV10": [-6.1, -6.7, -8.0, -8.9], "rev-vdW-DF2": [-10.2, -11.2, -11.8, -12.2], "optB88-vdW": [-8.6, -8.6, -9.6, -10.3], "spread": [4.1, 4.5, 3.8, 3.3]}}]}, "notes_on_the_results": {"doubts": ["The bound molecule comes within 2.6 Å of its periodic image, so its energy includes that contact."]}, "run_times": ["placing of the adsorbate's starts, by geometry alone: 8 s on 4 vCPUs (AMD EPYC).", "relaxations with a learned potential, and not DFT, 2 runs (110 atoms): 1 to 50 s each on one shared H100.", "anneals by molecular dynamics, and relaxations with a learned potential, and not DFT, 3 runs (110 atoms): 36 to 51 s each on one shared H100.", "search for poses with the learned potential PET-MAD-S 1.6.0 and D3 (110 atoms): 2,393 s on 16 vCPUs (AMD EPYC).", "r²SCAN+rVV10 relaxation, with the learned potential PET-MAD choosing the steps, 9 runs (64 to 110 atoms): 88 to 1,316 s each on 16 vCPUs (AMD EPYC, Intel Xeon).", "r²SCAN+rVV10 single point, with a search for lower electronic states, 10 runs (64 to 110 atoms): 512 to 4,129 s each on 16 vCPUs (AMD EPYC, Intel Xeon).", "r²SCAN+rVV10 relaxation of a molecule in the DFT code, with the learned potential PET-MAD choosing the steps (46 atoms): 90 s on 16 vCPUs (AMD EPYC).", "r²SCAN+rVV10 single point of a molecule in the DFT code, with a search for lower electronic states (46 atoms): 39 s on 16 vCPUs (AMD EPYC).", "search for the step's paths with the learned potential PET-MAD and D3(BJ), 2 runs (110 atoms): 2,753 to 3,884 s each on 32 vCPUs (AMD EPYC).", "r²SCAN+rVV10 search for saddles and their ends in the DFT code, with the learned potential PET-MAD choosing the steps, 2 runs (110 atoms): 4,339 to 5,160 s each on 32 vCPUs (AMD EPYC, Intel Xeon).", "rev-vdW-DF2 single point of a molecule in the DFT code, with a search for lower electronic states (46 atoms): 35 s on 16 vCPUs (Intel Xeon).", "optB88-vdW single point of a molecule in the DFT code, with a search for lower electronic states (46 atoms): 66 s on 16 vCPUs (Intel Xeon).", "RPBE single point of a molecule in the DFT code, with a search for lower electronic states (46 atoms): 55 s on 16 vCPUs (Intel Xeon).", "rev-vdW-DF2 single point, with a search for lower electronic states (64 atoms): 217 s on 16 vCPUs (AMD EPYC).", "optB88-vdW single point, with a search for lower electronic states (64 atoms): 224 s on 16 vCPUs (AMD EPYC).", "RPBE single point, with a search for lower electronic states (64 atoms): 202 s on 16 vCPUs (AMD EPYC).", "a run of the DFT code that needed more memory, 9 runs (110 atoms): 455 to 2,715 s each on 16 vCPUs (AMD EPYC, Intel Xeon).", "rev-vdW-DF2 single points on 3 structures in the DFT code, with a search for lower electronic states, 2 runs (110 atoms): 1,429 to 1,714 s each on 32 vCPUs (Intel Xeon).", "optB88-vdW single points on 3 structures in the DFT code, with a search for lower electronic states, 2 runs (110 atoms): 1,106 to 2,007 s each on 32 vCPUs (Intel Xeon).", "RPBE single points on 3 structures in the DFT code, with a search for lower electronic states, 2 runs (110 atoms): 984 to 1,551 s each on 32 vCPUs (AMD EPYC, Intel Xeon).", "r²SCAN+rVV10 force constants by finite differences in the DFT code, 32 runs (46 to 110 atoms): 990 to 7,248 s each on 16 vCPUs (AMD EPYC, Intel Xeon).", "rev-vdW-DF2 single point, with a search for lower electronic states (110 atoms): 280 s on 32 vCPUs (AMD EPYC).", "optB88-vdW single point, with a search for lower electronic states (110 atoms): 318 s on 32 vCPUs (AMD EPYC).", "RPBE single point, with a search for lower electronic states (110 atoms): 740 s on 32 vCPUs (Intel Xeon)."]}